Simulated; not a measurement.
{"material": "LaPt₅ on 3C-SiC(110)", "family": "contacts to silicon carbide", "design": {"semiconductor": "3C-SiC", "face": "(110)", "contact": "LaPt5"}, "name": "LaPt₅ on 3C-SiC(110)", "semiconductor": "3C-SiC", "semiconductor_face": "(110)", "contact": "LaPt5", "contact_structure": "relaxed from COD 1523073", "contact_space_group": "P6/mmm", "spin": "none, so any magnetic order is left out", "terminating_element": null, "segregated_element": null, "method": "Periodic cells of alternating semiconductor and contact, each with two interfaces and its own orientation of the contact, which takes the strain. The learned potential PET-MAD chose each cell's endings and arrangement. Our DFT code then relaxed all but the semiconductor's middle in r²SCAN (PAW, 480 eV). A barrier joins r²SCAN's Fermi level to the bulk's HSE06 band edges through the electrostatic potential in that middle, with spin–orbit coupling in the valence edge. It and the interface energy are means of the cell's two interfaces. The interface energy is against the bulk semiconductor and the strained contact, whose strain energy is the learned potential's, at the chemical potentials given, which are in the middle of any range that is left free, and against the pure element for any added atoms. That with no reservoir has each cell at the potentials that favour it least, of those that the two crystals allow. A relaxation has settled once its forces are under 0.12 eV/Å and the next step promises under 0.03 eV, or once they are under 0.35 eV/Å and two steps have gained under 0.03 eV.", "check_against_measurements": {"summary": "This method failed its comparison with measurements on such contacts. Against 8 published barriers of cleanly laid or reacted contacts on bare 6H-SiC, it was 0.39 eV off (root mean square), and 0.18 eV too high on average. Seven more, on oxygen-covered 3C-SiC, were 0.71 eV too low. Over all 15, the difference between two contacts was 0.51 eV off, which is worse than the 0.41 eV of predicting none, and had the right sign in only 12 of 23 pairs that differ by 0.2 eV or more. Most compounds, and interface energies, are unchecked. The calculated gaps are 0.11 to 0.14 eV under the measured ones in Hara's thesis (Kyoto University). So these values are this method's, and aren't known to be a real contact's.", "properties": {}}, "notes": ["every interface is clean and at 0 K; the search lets the outer 3 to 4 Å of each crystal mix, which for a reactive metal can take up most or all of the contact, as that may be only 11 Å thick", "the search is short and can miss the lowest arrangement, and the barriers have no image lowering or band bending", "the k-mesh is shifted to leave out the zone's centre, so states at a band's very edge aren't sampled; a negative barrier means that the Fermi level lies in the band, and its size is rough", "VASP supplied the band edges' small steps from the k-mesh to the true extrema, and the spin–orbit shift"], "caution": "Some of these results are doubtful; see the notes after them.", "electron_barrier_eV": 0.52, "hole_barrier_eV": 1.7, "hse06_band_gap_eV": 2.22, "interface_energy_J_per_m2": 0.79, "interface_energy_with_no_reservoir_J_per_m2": 1.51, "values_are": "means over the cells", "cells_without_a_result": 0, "barrier_standard_error_eV": 0.27, "barrier_standard_error_is": "from the 0.27 eV by which such a contact's cells usually scatter", "chemical_potentials_against_the_elements_eV": {"Si": -0.36, "C": -0.36, "La": -2.51, "Pt": -0.5}, "cells": [{"contact_face": "(20-21)", "contact_strains_percent": [4.3, -5.0], "area_angstrom2": 53.6, "formula": "C53La5Pt29Si61", "electron_barrier_eV": 0.52, "hole_barrier_eV": 1.7, "interface_energy_J_per_m2": 0.79, "k_mesh": [6, 4, 1], "largest_force_eV_per_angstrom": 0.096, "relaxation_settled": true, "thickest_mixed_layer_angstrom": 2.7, "contact_atoms": 34, "contact_atoms_over_3.6_angstrom_from_the_semiconductors": 14, "structure_from_the_learned_potential": {"lattice_angstrom": [[3.079, 4.354, 0.0], [-9.236, 4.354, 0.0], [-5.495, -0.397, 34.71]], "species": ["Pt", "Si", "Pt", "Pt", "La", "Pt", "Pt", "Pt", "Pt", "Pt", "Pt", "Si", "Si", "C", "Si", "Si", "Si", "Si", "C", "Si", "C", "Si", "C", "C", "Si", "Si", "C", "C", "C", "Si", "Si", "C", "C", "C", "Si", "Si", "Si", "C", "C", "Si", "Si", "C", "Si", "C", "Si", "C", "Si", "C", "Si", "C", "Si", "C", "Si", "C", "Si", "C", "Si", "C", "Si", "C", "Si", "C", "Si", "C", "Si", "C", "Si", "C", "Si", "C", "Si", "C", "Si", "C", "Si", "C", "Si", "C", "Si", "C", "Si", "C", "Si", "C", "Si", "C", "Si", "C", "Si", "C", "Si", "C", "Si", "C", "Si", "C", "Si", "C", "Si", "C", "Si", "C", "Si", "C", "Si", "Si", "Si", "C", "C", "Si", "C", "C", "C", "C", "Si", "C", "C", "Si", "Si", "Si", "Si", "Si", "Si", "Si", "Pt", "Pt", "Pt", "Pt", "Pt", "La", "Pt", "Pt", "Pt", "Pt", "Pt", "La", "Pt", "Pt", "Pt", "Pt", "Pt", "La", "Pt", "Pt", "Pt", "Pt", "Pt", "La"], "cartesian_positions_angstrom": [[0.464, 5.016, -15.47], [-3.512, 3.513, -14.938], [-6.528, 7.622, -14.938], [-1.882, 6.05, -14.639], [-0.325, 2.22, -14.258], [-4.548, 5.564, -14.083], [-7.154, 5.426, -13.389], [0.232, 5.0, -12.819], [-3.119, 3.752, -12.381], [-5.999, 3.306, -12.275], [-6.025, 7.914, -12.228], [-1.696, 5.779, -11.81], [-4.573, 6.137, -11.773], [-0.028, 3.224, -11.501], [-1.622, 2.193, -11.436], [1.498, 2.2, -11.482], [-6.162, 4.326, -10.104], [0.018, 0.054, -10.047], [-4.627, 5.42, -10.031], [-3.088, 4.33, -10.007], [-1.534, 5.374, -9.968], [0.005, 4.316, -9.962], [-7.663, 5.475, -9.966], [-1.561, 1.1, -9.918], [-1.548, 6.518, -8.497], [-4.629, 6.541, -8.511], [-6.16, 3.254, -8.528], [-6.15, 7.644, -8.496], [-3.091, 3.242, -8.471], [1.557, 2.193, -8.44], [-1.536, 2.18, -8.412], [0.008, 3.252, -8.42], [-4.623, 5.447, -6.96], [-1.545, 5.442, -6.938], [-6.156, 4.347, -6.959], [-3.086, 4.358, -6.937], [0.007, 0.006, -6.931], [-7.685, 5.441, -6.922], [-1.539, 1.085, -6.896], [-0.0, 4.356, -6.906], [-4.619, 6.528, -5.399], [-6.157, 3.266, -5.405], [-1.542, 6.53, -5.393], [-3.082, 3.268, -5.394], [-7.692, 6.53, -5.383], [-6.155, 7.619, -5.394], [-1.54, 2.18, -5.374], [0.001, 3.263, -5.376], [-6.157, 4.354, -3.848], [-4.618, 5.442, -3.848], [-3.079, 4.354, -3.848], [-1.539, 5.442, -3.848], [-9.236, 4.354, -3.848], [-7.696, 5.442, -3.848], [0.0, 4.354, -3.848], [-1.539, 1.088, -3.848], [-4.618, 6.531, -2.309], [-6.157, 3.265, -2.309], [-4.618, 2.177, -2.309], [-3.079, 3.265, -2.309], [-7.696, 6.531, -2.309], [-6.157, 7.619, -2.309], [-1.539, 2.177, -2.309], [0.0, 3.265, -2.309], [-6.157, 4.354, -0.77], [-4.618, 5.442, -0.77], [-3.079, 4.354, -0.77], [-1.539, 5.442, -0.77], [-6.157, 8.708, -0.77], [-7.696, 5.442, -0.77], [0.0, 4.354, -0.77], [-1.539, 1.088, -0.77], [-4.618, 6.531, 0.77], [-6.157, 3.265, 0.77], [-4.618, 2.177, 0.77], [-3.079, 3.265, 0.77], [-7.696, 6.531, 0.77], [-6.157, 7.619, 0.77], [-1.539, 2.177, 0.77], [0.0, 3.265, 0.77], [-6.157, 4.354, 2.309], [-4.618, 5.442, 2.309], [-3.079, 4.354, 2.309], [-1.539, 5.442, 2.309], [-9.236, 4.354, 2.309], [-7.696, 5.442, 2.309], [0.0, 4.354, 2.309], [-1.539, 1.088, 2.309], [-4.618, 6.531, 3.848], [-6.157, 3.265, 3.848], [-4.618, 2.177, 3.848], [-3.079, 3.265, 3.848], [-7.696, 6.531, 3.848], [-6.157, 7.619, 3.848], [-1.539, 2.177, 3.848], [0.0, 3.265, 3.848], [-6.155, 4.344, 5.398], [-4.621, 5.44, 5.388], [-3.08, 4.359, 5.391], [-1.537, 5.446, 5.407], [-9.238, 4.357, 5.374], [-7.696, 5.43, 5.372], [0.001, 4.356, 5.392], [-1.54, 1.094, 5.387], [-4.63, 6.537, 6.923], [1.536, 2.154, 6.902], [-1.535, 2.188, 6.919], [-6.167, 7.618, 6.897], [-3.074, 3.261, 6.945], [-4.61, 2.18, 6.964], [-6.159, 3.246, 6.953], [0.009, 3.255, 6.938], [-4.64, 5.428, 8.411], [-1.561, 1.104, 8.438], [-3.08, 4.388, 8.452], [-1.506, 5.425, 8.475], [-7.699, 5.419, 8.451], [3.022, 4.305, 8.477], [0.014, 4.328, 8.49], [-6.172, 4.314, 8.518], [-7.305, 6.75, 9.77], [-1.596, 2.042, 10.038], [-4.409, 5.939, 10.21], [-1.701, 5.899, 10.329], [-6.103, 3.384, 10.703], [0.074, 3.374, 10.716], [-3.06, 3.932, 10.775], [-6.252, 5.891, 11.593], [-2.911, 1.444, 11.808], [-0.079, 0.266, 12.63], [-2.234, 5.65, 12.975], [-6.276, 3.857, 13.486], [-0.196, 3.759, 13.464], [-4.749, 6.006, 13.76], [-7.36, 6.442, 13.916], [-3.227, 3.13, 14.539], [-8.188, 3.86, 15.424], [-0.13, 2.045, 15.614], [-3.016, 6.49, 15.615], [1.516, 4.156, 15.672], [-1.022, 4.738, 15.84], [-6.155, 5.54, 16.63], [-2.056, 1.913, 17.37], [-2.956, 4.586, 17.612], [-0.01, 0.309, 17.926], [-4.575, 2.459, 17.707], [-4.177, 7.238, 18.13], [0.09, 3.561, 18.637]]}, "structure_relaxed_in_r2scan": {"lattice_angstrom": [[3.079, 4.354, 0.0], [-9.236, 4.354, 0.0], [-5.452, -0.41, 34.728]], "species": ["Pt", "Si", "Pt", "Pt", "La", "Pt", "Pt", "Pt", "Pt", "Pt", "Pt", "Si", "Si", "C", "Si", "Si", "Si", "Si", "C", "Si", "C", "Si", "C", "C", "Si", "Si", "C", "C", "C", "Si", "Si", "C", "C", "C", "Si", "Si", "Si", "C", "C", "Si", "Si", "C", "Si", "C", "Si", "C", "Si", "C", "Si", "C", "Si", "C", "Si", "C", "Si", "C", "Si", "C", "Si", "C", "Si", "C", "Si", "C", "Si", "C", "Si", "C", "Si", "C", "Si", "C", "Si", "C", "Si", "C", "Si", "C", "Si", "C", "Si", "C", "Si", "C", "Si", "C", "Si", "C", "Si", "C", "Si", "C", "Si", "C", "Si", "C", "Si", "C", "Si", "C", "Si", "C", "Si", "C", "Si", "Si", "Si", "C", "C", "Si", "C", "C", "C", "C", "Si", "C", "C", "Si", "Si", "Si", "Si", "Si", "Si", "Si", "Pt", "Pt", "Pt", "Pt", "Pt", "La", "Pt", "Pt", "Pt", "Pt", "Pt", "La", "Pt", "Pt", "Pt", "Pt", "Pt", "La", "Pt", "Pt", "Pt", "Pt", "Pt", "La"], "cartesian_positions_angstrom": [[0.456, 5.03, -15.443], [-3.591, 3.428, -14.941], [-6.539, 7.606, -14.928], [-1.974, 5.99, -14.792], [-0.369, 2.276, -14.235], [-4.575, 5.504, -14.076], [-7.187, 5.388, -13.383], [0.223, 5.049, -12.779], [-3.09, 3.769, -12.384], [-5.953, 3.332, -12.268], [-6.024, 7.873, -12.248], [-1.704, 5.778, -11.78], [-4.527, 6.15, -11.768], [-0.023, 3.241, -11.502], [-1.616, 2.217, -11.419], [1.486, 2.198, -11.478], [-6.149, 4.337, -10.084], [0.011, 0.04, -10.053], [-4.616, 5.425, -10.026], [-3.075, 4.337, -10.0], [-1.53, 5.382, -9.95], [0.009, 4.328, -9.962], [-7.67, 5.459, -9.972], [-1.552, 1.104, -9.919], [-1.54, 6.522, -8.484], [-4.623, 6.544, -8.505], [-6.154, 3.257, -8.523], [-6.152, 7.639, -8.495], [-3.084, 3.246, -8.466], [1.557, 2.187, -8.44], [-1.531, 2.18, -8.407], [0.013, 3.253, -8.422], [-4.619, 5.449, -6.955], [-1.541, 5.442, -6.93], [-6.152, 4.351, -6.957], [-3.082, 4.36, -6.937], [0.008, 0.006, -6.935], [-7.684, 5.44, -6.921], [-1.536, 1.085, -6.893], [0.003, 4.356, -6.907], [-4.617, 6.529, -5.4], [-6.155, 3.266, -5.403], [-1.54, 6.53, -5.392], [-3.08, 3.268, -5.392], [-7.691, 6.53, -5.385], [-6.153, 7.619, -5.394], [-1.538, 2.18, -5.374], [0.002, 3.263, -5.376], [-6.157, 4.354, -3.848], [-4.618, 5.442, -3.848], [-3.079, 4.354, -3.848], [-1.539, 5.442, -3.848], [-9.236, 4.354, -3.848], [-7.696, 5.442, -3.848], [0.0, 4.354, -3.848], [-1.539, 1.088, -3.848], [-4.618, 6.531, -2.309], [-6.157, 3.265, -2.309], [-4.618, 2.177, -2.309], [-3.079, 3.265, -2.309], [-7.696, 6.531, -2.309], [-6.157, 7.619, -2.309], [-1.539, 2.177, -2.309], [0.0, 3.265, -2.309], [-6.157, 4.354, -0.77], [-4.618, 5.442, -0.77], [-3.079, 4.354, -0.77], [-1.539, 5.442, -0.77], [-6.157, 8.708, -0.77], [-7.696, 5.442, -0.77], [0.0, 4.354, -0.77], [-1.539, 1.088, -0.77], [-4.618, 6.531, 0.77], [-6.157, 3.265, 0.77], [-4.618, 2.177, 0.77], [-3.079, 3.265, 0.77], [-7.696, 6.531, 0.77], [-6.157, 7.619, 0.77], [-1.539, 2.177, 0.77], [0.0, 3.265, 0.77], [-6.157, 4.354, 2.309], [-4.618, 5.442, 2.309], [-3.079, 4.354, 2.309], [-1.539, 5.442, 2.309], [-9.236, 4.354, 2.309], [-7.696, 5.442, 2.309], [0.0, 4.354, 2.309], [-1.539, 1.088, 2.309], [-4.618, 6.531, 3.848], [-6.157, 3.265, 3.848], [-4.618, 2.177, 3.848], [-3.079, 3.265, 3.848], [-7.696, 6.531, 3.848], [-6.157, 7.619, 3.848], [-1.539, 2.177, 3.848], [0.0, 3.265, 3.848], [-6.155, 4.348, 5.397], [-4.622, 5.442, 5.383], [-3.081, 4.362, 5.391], [-1.537, 5.445, 5.402], [-9.239, 4.356, 5.376], [-7.696, 5.432, 5.375], [0.0, 4.354, 5.395], [-1.54, 1.09, 5.384], [-4.631, 6.542, 6.912], [1.535, 2.151, 6.908], [-1.536, 2.182, 6.915], [-6.168, 7.622, 6.898], [-3.073, 3.258, 6.934], [-4.609, 2.181, 6.955], [-6.161, 3.248, 6.949], [0.008, 3.251, 6.936], [-4.635, 5.428, 8.39], [-1.568, 1.105, 8.443], [-3.078, 4.386, 8.432], [-1.509, 5.424, 8.467], [-7.689, 5.431, 8.471], [3.023, 4.317, 8.478], [0.006, 4.322, 8.493], [-6.164, 4.325, 8.502], [-7.3, 6.751, 9.825], [-1.611, 2.067, 10.021], [-4.397, 5.936, 10.182], [-1.73, 5.885, 10.323], [-6.098, 3.391, 10.682], [0.064, 3.379, 10.728], [-3.069, 3.932, 10.749], [-6.182, 5.871, 11.617], [-2.929, 1.449, 11.779], [-0.095, 0.262, 12.671], [-2.237, 5.697, 12.942], [-6.275, 3.85, 13.497], [-0.17, 3.794, 13.458], [-4.745, 5.982, 13.82], [-7.371, 6.422, 13.905], [-3.224, 3.153, 14.563], [-8.173, 3.9, 15.445], [-0.132, 2.058, 15.623], [-3.009, 6.522, 15.666], [1.529, 4.148, 15.658], [-1.01, 4.739, 15.851], [-6.154, 5.6, 16.668], [-2.065, 1.906, 17.358], [-2.938, 4.578, 17.635], [-0.037, 0.281, 17.919], [-4.57, 2.455, 17.76], [-4.158, 7.287, 18.167], [0.068, 3.573, 18.612]]}}], "notes_on_the_results": {"notes": ["in its cell the two crystals have mixed, so the interface isn't abrupt: the barrier there is that of the mixed layer found, and not of the contact's own crystal and face, and the interface energy includes the heat of that reaction, as far as this thin cell and short search let it go", "the search could add or remove atoms at the chemical potentials given, as if from a reservoir, and the interface energy includes what that gained; had the two crystals been their only source, with pure elements left over, the same cells would give 1.51 J/m², or less if those elements reacted in turn"]}, "run_times": ["structure search with the learned potential PET-MAD (148 atoms): 833 s on 16 vCPUs (AMD EPYC).", "r²SCAN relaxation in our DFT code (148 atoms): 145 s on 16 vCPUs (AMD EPYC).", "r²SCAN single point in our DFT code (148 atoms): 398 s on 16 vCPUs (AMD EPYC)."]}